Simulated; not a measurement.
{"formula": "SrMnCoAs2", "space_group": "I-4m2", "property": "electric field gradients and quadrupole couplings", "method": {"name": "r²SCAN", "program": "dft", "known_error": "In our tests on 74 crystals, none a known magnet or with a U, 83 quadrupole couplings lay typically 10% from the measured ones, but small ones can be far off, and in four salts with nearly degenerate d orbitals Fe's Mössbauer splittings were mostly 1.6 to 3 times too large."}, "notes": ["The gradients are for atoms at rest. Vzz is the tensor's principal value of largest size. A coupling is the size of eQVzz/h, for the isotope's tabulated quadrupole moment Q (Stone, IAEA, INDC(NDS)-0833, 2021).", "The remaining notes are on the crystal's structure and ground state.", "r²SCAN puts the magnetic metals Cr, Fe and Co too low in energy beside many of their compounds, so one that has been made can seem unstable, most of all where that element is among its competing phases.", "r²SCAN can give a metal moments that are too large, or that the real one lacks, and can choose the wrong order."], "caution": "Some of these results are doubtful; see the notes after them.", "values": {"sites": {"Sr": {"Vzz_1e21_V_per_m2": 2.69, "asymmetry": 0.6, "isotope": "87Sr", "quadrupole_coupling_size_MHz": 19.8, "highest_NQR_line_MHz": 3.21}, "Mn": {"Vzz_1e21_V_per_m2": 2.34, "asymmetry": 0.14, "isotope": "55Mn", "quadrupole_coupling_size_MHz": 18.7, "highest_NQR_line_MHz": 5.59}, "Co": {"Vzz_1e21_V_per_m2": -1.2, "asymmetry": 0.24, "isotope": "59Co", "quadrupole_coupling_size_MHz": 12.1, "highest_NQR_line_MHz": 2.59}, "As": {"Vzz_1e21_V_per_m2": -7.09, "asymmetry": 0.34, "Vzz_axis": "at right angles to c", "isotope": "75As", "quadrupole_coupling_size_MHz": 53.3, "highest_NQR_line_MHz": 27.1}}}, "structure": {"cell": {"a": 3.995, "c": 12.791}, "sites": [["Sr", "2a", 0, 0, 0], ["Mn", "2c", 0, 0.5, 0.25], ["Co", "2d", 0, 0.5, 0.75], ["As", "4e", 0, 0, 0.3625]], "relaxed_in": "r²SCAN", "starting_structure": "a calculated one from the Open Quantum Materials Database"}, "ground_state": {"method": "r²SCAN", "program": "dft", "energy_above_hull_meV_per_atom": 47, "magnetic_order": "antiferromagnetic"}, "notes_on_the_results": {"notes": ["By Löwdin's projections, As's p orbital along the axis of Vzz holds 1.43 electrons, and the two across it 1.34 each on average. These counts move charge from anions to cations, so they compare only between sites with like neighbours, and to about 0.03 electron. In our tests an imbalance of under 0.2 electron followed the gradient poorly.", "At Sr, Mn and Co, a coarser mesh of k-points may change the gradient by up to a quarter, or by 0.04 × 10²¹ V/m² where it is small.", "The gradients are those of the magnetic state, whose order, uneven filling of the orbitals or slight distortion can give a site a gradient or an asymmetry that the structure's symmetry forbids. Where it makes a site's atoms differ, the largest is given. Vzz runs from −7.09 to +3.24 at As and from −1.52 to +2.69 at Sr. An NQR line leaves out the hyperfine field of that order, which would split it.", "The remaining notes are on the crystal's structure and ground state.", "In its magnetic order, a distortion strains the crystal by up to 1.3% and shifts atoms by up to 0.08 Å, which is averaged out in the structure that is given.", "The ground state's bands, in r²SCAN, touch or overlap only slightly, and that functional can close a real gap."]}, "run_times": {"this_property": ["r²SCAN single point with electric field gradients, 2 runs (20 atoms, spin-polarised): 1.8 min (240 k-points) and 3.6 min (450 k-points) on 16 vCPUs (AMD EPYC).", "r²SCAN single point (20 atoms, 288 k-points, spin-polarised): 3.0 min on 16 vCPUs (AMD EPYC).", "Together these used 2.2 vCPU-hours."]}}